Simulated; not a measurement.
{"formula": "SrAu4Sn", "space_group": "F-43m", "property": "orbital make-up of the electronic states", "method": {"name": "r²SCAN, with Löwdin's projections of the states", "program": "our DFT code", "known_error": "In our tests on 61 crystals, our DFT code and VASP agreed within 0.05 eV on a centre and 1 point on a share nine times in ten, but another choice of orbitals often changes a share by 10 to 60% of itself, and typically moves a centre by 0.1 eV, or by 0.3 for an early metal's d and 0.7 for a metal's p."}, "notes": ["Our DFT code projects the states on free atoms' orbitals, made orthogonal by Löwdin's method, and our own script averages over energy, so counts and shares are approximate.", "A shell's centre is the mean energy of the middle 80% of its filled states, over all its element's atoms, and its marks are the means around their 10% and 90% points. Its count includes its share of the bonds, so a formally empty shell has one too.", "Energies are from the Fermi level, and states are counted down to −12 eV, or −17 for Sn 5s and Sn 5p. A shell may have gaps between its marks, so its centre is a mean and needn't be a level. Weight in a distant band can pull a mark far out, and the centre too.", "Densities of states are of both spins, and are converged to about 5%, except beside narrow peaks and in dips. Those at the Fermi level are averaged over about 0.1 eV, so beside a steep edge they take in its tail.", "The rest of the states lies in shells that aren't named, such as most elements' outer s, or in no orbital, as between the atoms. Most metals' empty p shells aren't projected on, so their neighbours' counts and shares take in part of that weight.", "The empty d shell of Sr is projected on for the shares, and not for the counts.", "The d shell of Sr is wide enough to take in part of the neighbours' states, so its weight at the Fermi level can be too high.", "These states are calculated without spin–orbit coupling, which would split Au 5d and Sn 5p."], "structure": {"cell": {"a": 8.017}, "sites": [["Sr", "4a", 0, 0, 0], ["Au", "16e", 0.6249, 0.6249, 0.6249], ["Sn", "4c", 0.25, 0.25, 0.25]], "relaxed_in": "r²SCAN", "starting_structure": "a calculated one from the Alexandria database"}, "values": {"filled_shells": {"Au 5d": {"electrons_per_atom": 9.8, "centre_eV": -4.4, "lower_mark_eV": -6.0, "upper_mark_eV": -2.8}, "Sn 5s": {"electrons_per_atom": 1.8, "centre_eV": -6.83, "lower_mark_eV": -8.7, "upper_mark_eV": -2.7}, "Sn 5p": {"electrons_per_atom": 3.2, "centre_eV": -2.35, "lower_mark_eV": -5.8, "upper_mark_eV": -0.3}}, "states_at_the_fermi_level_per_eV_per_atom": 0.2, "mean_states_per_eV_per_atom_in_ranges_from_the_fermi_level": {"−1.5 to 0 eV": 0.43, "−0.3 to 0 eV": 0.32, "0 to 0.3 eV": 0.13, "0 to 1.5 eV": 0.26}, "shares_at_the_fermi_level_percent": {"Sn 5p": 41, "Au 5d": 16, "Sr 4d": 15, "Sn 5s": 4, "the rest": 24}, "states_at_the_fermi_level_per_eV_per_atom_of_its_element": {"Sr 4d": 0.18, "Au 5d": 0.049, "Sn 5s": 0.048, "Sn 5p": 0.5}}, "ground_state": {"method": "r²SCAN", "program": "our DFT code", "energy_above_hull_meV_per_atom": 92, "magnetic_order": "none"}, "notes_on_the_results": {"notes": ["Within 1.5 eV of the Fermi level the density of states, per eV and atom and averaged over about 0.1 eV, is highest (0.82) at −0.50 eV. It stays above half of that from −0.88 to −0.23 eV. Within 1.5 eV of the Fermi level it is lowest (0.12) at +0.20 eV."]}, "run_times": {"this_property": ["Our DFT code, r²SCAN single point with density of states, 2 runs (6 atoms, 8×8×8 k-mesh, 14×14×14 k-mesh for the density of states): 32 to 41 s each on 4 vCPUs (AMD EPYC).", "Of these, the runs added for the analysis of the shells (methods run: r²SCAN) used 2.7 vCPU-minutes.", "Of these, the runs added for the analysis of the Fermi level (methods run: r²SCAN) used 2.1 vCPU-minutes.", "A calculation may also rest on runs that weren't added for it."]}}